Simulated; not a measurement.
{"material": "bilayer SbSe₂", "family": "van der Waals bilayers", "design": {"layer": "SbSe2"}, "joint": "bilayer SbSe₂", "method": "Two layers in vacuum, at 0 K, with their atoms and lattice relaxed in r²SCAN+rVV10 (PAW, 500 eV, and 700 eV for the lattice). They are also pressed up to 1.2 Å closer and relaxed again, and the lower minimum is kept. Stiffnesses are those between the layers' centres of mass, with each plane of atoms free to move as a whole, and that for shear is the mean of two directions. The parted layers keep the joint's lattice. Where a crystal has two unlike gaps that alternate, only one is calculated. Band gaps are found on a k-mesh, where any spin–orbit shift is r²SCAN's, and any shift to HSE06 is interpolated from a mesh that may be coarser. Energies and forces have no spin–orbit coupling or dipole correction. No other stacking, magnetic order or charge-density wave is sought.", "check_against_measurements": {"summary": "Against the shear modes of few-layer graphene, hBN and 18 stacks of chalcogenides, measured by Raman scattering or pump and probe, the mean shear stiffness was 38% off in a change between two of them, and it met the check's bar only without Bi₂Te₃ (Zhao et al., 2014), which had been set aside beforehand. It was too low in every case, and by 26 to 62% in the tellurides, among them MnBi₂Te₄ (Bartram et al., 2022), the only magnet or ternary, and one crystal's softer direction was threefold off (Froehlicher et al., 2017). Against breathing modes the normal stiffness was too low in 17 of 20 crystals, and most of its error is from Bi₂Te₃ and MnBi₂Te₄, whose measurements others contradict. The gap was 0.15 Å wider on average than 26 bulk crystals' (Crystallography Open Database), or 0.08 Å without the four whose outermost atoms are pnictogens. The work of separation missed its bar, and at 0.19 J/m² off in a change did no better than predicting none.", "properties": {"shear stiffness": {"bar": "met", "least_change_taken_as_resolved": "40%"}, "normal stiffness": {"bar": "missed, with an error in a change of 76% on all 20 crystals, against a bar of 28%, and 104% for predicting no change", "least_change_taken_as_resolved": "80%"}, "gap between the layers": {"bar": "missed, with an error in a change of 0.33 Å, against a bar of 0.15, and 0.64 for predicting no change", "least_change_taken_as_resolved": "0.35 Å"}}, "failed": {"work of separation": "an error in a change of 0.19 J/m², against a bar of 0.10 and 0.19 for predicting no change"}}, "start": "The layers began as they lie in a library's structure of the crystal, which a learned potential had relaxed. The library doesn't list that structure as measured. Their gap began at 2.20 Å. Once relaxed, they were pressed 1.2 Å closer and relaxed again, which led to the same energy, within 0.002 J/m².", "spins": "The calculation has no spin polarisation.", "k_mesh": [14, 7], "values": {"normal_stiffness_GPa_per_nm": 47.6, "breathing_mode_per_cm": 29.2, "breathing_mode_share_of_rigid_motion": 0.8, "shear_stiffness_GPa_per_nm": 10.8, "shear_modes_per_cm": [12.9, 14.9], "gap_between_outermost_nuclei_angstrom": 2.061, "nearest_atoms": "Se–Se", "nearest_distance_angstrom": 3.44, "work_of_separation_J_per_m2": 0.315, "rigid_pull_angstrom_and_J_per_m2": [[-0.3655, 0.0619], [-0.1855, 0.0135], [-0.0055, 0.0], [0.1745, 0.0085], [0.3545, 0.0298], [0.5345, 0.0575], [0.7145, 0.0876], [0.8945, 0.1174], [1.0745, 0.1455]], "one_layer_as_it_lies_in_the_joint": {"method": "HSE06 plus r²SCAN's spin–orbit shift", "band_gap_eV": 1.69}, "bilayer": {"method": "HSE06 plus r²SCAN's spin–orbit shift", "band_gap_eV": 1.47}}, "structure_before_relaxing": {"lattice_angstrom": [[4.1086, 0.0, 0.0], [-2.0543, 8.1905, 0.0], [0.0, 0.0, 22.68]], "symbols": ["Sb", "Se", "Se", "Se", "Sb", "Se", "Sb", "Se", "Se", "Se", "Sb", "Se"], "positions_angstrom": [[0.0, 1.558, 7.965], [0.0, 2.828, 10.248], [2.054, 3.423, 7.097], [2.054, 0.01, 9.366], [2.054, 4.693, 9.38], [0.0, 6.241, 7.979], [0.0, 0.127, 13.294], [2.054, 7.054, 15.583], [0.0, 6.418, 12.444], [2.054, 1.643, 14.679], [0.0, 5.155, 14.733], [2.054, 3.639, 13.348]], "layer": [0, 0, 0, 0, 0, 0, 1, 1, 1, 1, 1, 1]}, "structure": {"lattice_angstrom": [[4.0476, 0.0, 0.0], [-2.0238, 8.0221, 0.0], [0.0, 0.0, 22.68]], "symbols": ["Sb", "Se", "Se", "Se", "Sb", "Se", "Sb", "Se", "Se", "Se", "Sb", "Se"], "positions_angstrom": [[0.0, 1.604, 8.111], [0.0, 2.899, 10.32], [2.024, 3.424, 7.211], [2.024, 0.103, 9.535], [2.024, 4.756, 9.435], [0.0, 6.266, 8.06], [0.0, 0.048, 13.257], [2.024, 6.763, 15.475], [0.0, 6.188, 12.381], [2.024, 1.528, 14.663], [0.0, 4.903, 14.62], [2.024, 3.426, 13.244]], "layer": [0, 0, 0, 0, 0, 0, 1, 1, 1, 1, 1, 1]}, "run_times": ["r²SCAN+rVV10 relaxation of the lattice in the DFT code, 2 runs (12 atoms): 324 to 679 s each on 16 vCPUs (AMD EPYC).", "r²SCAN+rVV10 relaxation (12 atoms): 23 s on 16 vCPUs (AMD EPYC).", "r²SCAN+rVV10 relaxation, 2 runs (6 atoms): 456 to 458 s each on 4 vCPUs (AMD EPYC).", "r²SCAN+rVV10 single points, 7 runs (12 atoms): 80 to 596 s each on 16 vCPUs (AMD EPYC, Intel Xeon).", "r²SCAN+rVV10 band edges, 4 runs (6 to 12 atoms): 8 to 34 s each on 16 vCPUs (AMD EPYC).", "r²SCAN spin–orbit band edges, 2 runs (6 to 12 atoms): 58 to 228 s each on 16 vCPUs (AMD EPYC).", "HSE06 band edges, 2 runs (6 to 12 atoms): 180 to 262 s each on 16 vCPUs (AMD EPYC, Intel Xeon)."]}